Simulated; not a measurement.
{"formula": "ScInS2", "space_group": "R-3m", "property": "surface energy and band edges", "of": {"face": "(1 0 -1 10)", "termination": "S, with ScIn at 0.57 Å beneath it as cut"}, "method": {"name": "r²SCAN on a slab, with HSE06 for the band edges that are marked so", "program": "dft", "known_error": "In our tests on ten faces, ionisation energies were on average 0.4 eV off in HSE06 and 0.8 in r²SCAN, and up to 1.1 and 1.7 too low (MgO), and seven faces' affinities 0.3 and 0.4 eV off on average, and up to 0.9 and 1.2; the surface energy is untested."}, "notes": ["The cut breaks 16.2 In–S (3.15 Å) and 4.1 Sc–S (2.60 Å) bonds per nm², for the two new faces together.", "The slab is bare and stoichiometric. A learned potential (PET-OMat) chose its cut and starting positions, from which r²SCAN relaxed it, with its middle held. A reconstruction may have been missed."], "caution": "The crystal's structure or ground state is in some doubt; see the notes after the results.", "structure": {"cell": {"a": 3.753, "c": 22.289}, "sites": [["Sc", "3a", 0, 0, 0], ["In", "3b", 0, 0, 0.5], ["S", "6c", 0, 0, 0.2691]], "relaxed_in": "r²SCAN", "starting_structure": "a calculated one from the Alexandria database", "slab": {"atoms": 40, "thickness_A": 18.4, "surface_cell": {"a": 3.75, "b": 13.14, "gamma": 90.0}}}, "values": {"surface_energy_J_per_m2": 0.28, "ionisation_energy_eV": 4.46, "electron_affinity_eV": 3.84, "ionisation_energy_hse06_eV": 4.6, "electron_affinity_hse06_eV": 3.77, "gap_at_face_eV": 0.62, "tensile_surface_stress_averaged_over_directions_N_per_m": 0.4, "outer_atoms_move_out_from_slab_middle_A": {"S": -0.1}}, "ground_state": {"method": "r²SCAN", "program": "dft", "energy_above_hull_meV_per_atom": 49, "magnetic_order": "none"}, "notes_on_the_results": {"notes": ["The remaining notes are on the crystal's structure and ground state.", "Another structure of this formula, one built by analogy with a form of TlScS₂, in space group P6_3/mmc, lies 7 meV per atom below the crystal.", "At its size, the gap in r²SCAN is typically 20 to 40% too narrow, by our tests, and can be under half the real one."]}, "run_times": {"this_property": ["The learned potential PET-OMat, first guess at the structure, which DFT may not use (4 atoms): 10 s on 4 vCPUs (AMD EPYC).", "The learned potential PET-OMat, screening and relaxations of candidate slabs, 2 runs (at most 128 atoms): 42 s (1 face) and 2.8 min (13 faces) on 16 vCPUs (AMD EPYC).", "r²SCAN relaxation in a fixed cell, 4 runs (cell with vacuum): from 12 s (16 atoms, 24 k-points, 5 steps) to 60 s (28 atoms, 12 k-points, 8 steps) on 16 vCPUs, summing to 2.0 min.", "r²SCAN single point, 5 runs: from 12 s (16 atoms, 15 k-points, cell with vacuum) to 32 s (28 atoms, 10 k-points, cell with vacuum) on 4 vCPUs (AMD EPYC), summing to 96 s.", "r²SCAN single point, 3 runs (cell with vacuum): from 14 s (24 atoms, 40 k-points) to 21 s (40 atoms, 24 k-points) on 16 vCPUs (AMD EPYC), summing to 52 s.", "r²SCAN single point with band energies, 2 runs (cell with vacuum): 13 s (24 atoms, 40 k-points, bands at 26 k-points) and 39 s (40 atoms, 24 k-points, bands at 21 k-points) on 16 vCPUs (AMD EPYC).", "r²SCAN single point with band energies, 2 runs (4 atoms, bands at 1 k-point): 5 s (196 k-points) and 5 s (256 k-points) on 4 vCPUs (AMD EPYC).", "HSE06 single point with band energies (4 atoms, 196 k-points, bands at 2 k-points): 11 s on 16 vCPUs (AMD EPYC).", "HSE06 single point, 2 runs (cell with vacuum): 23 s (16 atoms, 15 k-points) and 66 s (28 atoms, 10 k-points) on 16 vCPUs (AMD EPYC).", "Together these used 2.5 vCPU-hours.", "These runs were for 2 cuts of its faces together."]}}